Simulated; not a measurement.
{"formula": "La2Ir4GaP3", "space_group": "P-4m2", "property": "Bader charges", "method": {"name": "r²SCAN, with Bader's analysis of the density", "program": "our DFT code", "known_error": "In our tests on over 100 crystals, our DFT code's and VASP's mean charges of an element differed by 0.01 e in the median, and by about 0.3 e at most, in perchlorates, where our DFT code's match a calculation with all the electrons."}, "notes": ["Sites are numbered by element in the order of the structure's list, and are given only where an element's atoms differ by 0.05 e or more.", "A Bader charge is not an oxidation state: in a salt it's usually smaller, and in an alloy it also counts how the atoms share the space.", "Our own script averages the atoms' charges, and gives any maximum of the density on a bond between two like atoms of a non-metal or metalloid to those atoms.", "Electrons between the atoms, as in an electride, count as an atom's unless the density has a maximum there.", "The values leave out spin–orbit coupling."], "values": {"mean_charges_e": {"La": 1.6, "Ir": -0.73, "Ga": 0.55, "P": -0.27}, "charges_of_unlike_sites_e": {"Ir1": -0.46, "Ir2": -0.46, "Ir3": -1.01, "P1": -0.33, "P2": -0.24}, "mean_basin_volumes_Å3": {"La": 19.1, "Ir": 19.6, "Ga": 12.0, "P": 14.9}}, "structure": {"cell": {"a": 4.161, "c": 9.987}, "sites": [["La", "2g", 0, 0.5, 0.2541], ["Ir", "1a", 0, 0, 0], ["Ir", "1b", 0.5, 0.5, 0], ["Ir", "2g", 0, 0.5, 0.631], ["Ga", "1c", 0.5, 0.5, 0.5], ["P", "1d", 0, 0, 0.5], ["P", "2g", 0, 0.5, 0.8657]], "relaxed_in": "r²SCAN", "starting_structure": "a calculated one from the Alexandria database"}, "ground_state": {"method": "r²SCAN", "program": "our DFT code", "energy_above_hull_meV_per_atom": 58, "magnetic_order": "none"}, "run_times": {"this_property": ["Our DFT code, r²SCAN single point with Bader charges (10 atoms, 576 k-points): 42 s on 4 vCPUs (AMD EPYC)."]}}